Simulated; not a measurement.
{"formula": "Ba2NiCu", "space_group": "R3m", "property": "electric field gradients and quadrupole couplings", "method": {"name": "r²SCAN+rVV10", "program": "our DFT code", "known_error": "In our tests on 74 crystals, 83 quadrupole couplings of various elements lay typically 10% from the measured ones, and within 25% four times in five, though small ones can be far off."}, "notes": ["The gradients are for atoms at rest. Vzz is the tensor's principal value of largest size. A coupling is the size of eQVzz/h, for the isotope's tabulated quadrupole moment Q (Stone, IAEA, INDC(NDS)-0833, 2021). A site's number counts its element's sites in the structure's order.", "The gradient at Ni is less sure than the known error says. In our repeats of gradients over 0.3 × 10²¹ V/m² that passed our other checks, our DFT code's and VASP's sizes differed by over a quarter at 17 of 48 sites of Ni and 12 of 44 of Ir, against 4% of all others."], "caution": "Some of these results are doubtful; see the notes after them.", "structure": {"cell": {"a": 4.307, "c": 24.947}, "sites": [["Ba", "3a", 0, 0, 0], ["Ba", "3a", 0, 0, 0.1637], ["Ni", "3a", 0, 0, 0.415], ["Cu", "3a", 0, 0, 0.7486]], "relaxed_in": "r²SCAN+rVV10", "starting_structure": "a calculated one from the Alexandria database"}, "values": {"sites": {"Ba1": {"Vzz_1e21_V_per_m2": -6.1, "asymmetry": 0.0, "isotope": "137Ba", "quadrupole_coupling_size_MHz": 34.8, "highest_NQR_line_MHz": 17.4}, "Ba2": {"Vzz_1e21_V_per_m2": -5.97, "asymmetry": 0.0, "isotope": "137Ba", "quadrupole_coupling_size_MHz": 34.0, "highest_NQR_line_MHz": 17.0}, "Ni": {"Vzz_1e21_V_per_m2": 4.21, "asymmetry": 0.0, "isotope": "61Ni", "quadrupole_coupling_size_MHz": 16.5, "highest_NQR_line_MHz": 8.25}, "Cu": {"Vzz_1e21_V_per_m2": 5.86, "asymmetry": 0.0, "Vzz_axis": "along c", "isotope": "63Cu", "quadrupole_coupling_size_MHz": 31.2, "highest_NQR_line_MHz": 15.6}}}, "ground_state": {"method": "r²SCAN+rVV10", "program": "our DFT code", "energy_above_hull_meV_per_atom": 36, "magnetic_order": "none"}, "notes_on_the_results": {"notes": ["By Löwdin's projections, Cu's d orbitals hold 9.75 electrons, and dxy + dx²−y² − (dxz + dyz)/2 − dz² is 0.00, with z along the axis of Vzz. These counts move charge from anions to cations, so they compare only between sites with like neighbours, and to about 0.03 electron. A positive imbalance makes Vzz more positive, but uneven p orbitals, which aren't counted, often outweigh it.", "At Ba1, Ba2 and Ni, a coarser mesh of k-points may change the gradient by up to a quarter, or by 0.04 × 10²¹ V/m² where it is small."]}, "run_times": {"this_property": ["Our DFT code, r²SCAN+rVV10 single point with electric field gradients, 2 runs (4 atoms): 19 s (3,200 k-points) and 35 s (8,788 k-points) on 16 vCPUs (AMD EPYC).", "Our DFT code, r²SCAN+rVV10 single point (4 atoms, 2,000 k-points): 39 s on 4 vCPUs (AMD EPYC).", "Together these used 17 vCPU-minutes."]}}